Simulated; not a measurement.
{"formula": "Fr5Rb3H8", "space_group": "R-3m", "property": "refractive index and optical absorption", "method": {"name": "r²SCAN+rVV10 by independent particles, moved to HSE06's gap, without excitons, local fields, phonons or spin–orbit coupling", "program": "dft", "known_error": "In our tests on 54 crystals with direct gaps over 1.2 eV, it missed the refractive index measured below the gap by 3% on average, while Abbe numbers were about a quarter too high, and absorption near the edge was often only half the measured."}, "notes": ["The onsets share the error of HSE06's gap. In our tests on 150 semiconductors to which it gave 1 to 4 eV, HSE06 missed the measured gap by 0.3 eV on average, and was up to about 1 eV too narrow in ionic ones.", "The remaining notes are on the crystal's structure and ground state.", "Nearly all the compounds of Fr from which the hull is built are copies of like elements' compounds, so a missing competing phase is likelier than usual.", "The gap in r²SCAN+rVV10 is typically 20 to 30% too narrow, by our tests."], "caution": "Some of these results are doubtful; see the notes after them.", "values": {"refractive_index_at_long_wavelengths": 1.75, "electronic_permittivity": 3.05, "refractive_index_at_589_nm": 1.82, "birefringence_at_long_wavelengths": 0.002, "birefringence_at_589_nm": 0.004, "abbe_number": 12, "onset_of_direct_absorption_at_1_per_μm_eV": 2.97, "onset_above_band_gap_eV": 0.12, "onset_of_direct_absorption_at_10_per_μm_eV": 3.71, "direct_absorption_at_589_nm_per_μm": 0, "efficiency_of_an_ideal_solar_cell_0.5_μm_thick_by_direct_absorption_percent": 5.1}, "structure": {"cell": {"a": 8.808, "c": 21.712}, "sites": [["Fr", "3a", 0, 0, 0], ["Fr", "3b", 0, 0, 0.5], ["Fr", "9d", 0.5, 0, 0.5], ["Rb", "9e", 0.5, 0, 0], ["H", "6c", 0, 0, 0.2569], ["H", "18h", 0.1618, 0.8382, 0.5881]], "relaxed_in": "r²SCAN+rVV10", "starting_structure": "a guess, made by putting other elements into another crystal's structure, with its cell estimated from like compounds, by learned potentials and a fit to DFT's volumes"}, "ground_state": {"method": "r²SCAN+rVV10", "program": "dft", "energy_above_hull_meV_per_atom": 10, "magnetic_order": "none"}, "notes_on_the_results": {"notes": ["Every transition is moved up by 0.62 eV, which makes the least direct gap 2.85 eV, as in HSE06. That is also its band gap.", "The transition across r²SCAN+rVV10's least direct gap, at Γ, is weak: its Kane energy 2|p|²/m is 0.87 eV, as a mean over polarisations (0.64 across c and 1.3 along c). That is summed over the 3 transitions within about 0.03 eV of the lowest. The first transition at that point whose mean Kane energy is 1 eV or more lies 0.12 eV higher.", "The polarisations' onsets lie close together: their spread, from where one reaches 1 per μm to where all do, is 0.05 eV.", "Up to 10 eV, the mean ε₂, smoothed by 0.1 eV, has peaks of 2.0 at 4.7 eV, 2.8 at 6.4 eV and 3.5 at 7.6 eV.", "Sunlight (AM1.5G) offers 2.7 mA/cm² above the band gap of 2.85 eV, of which a film 500 nm thick on a mirror, with no reflection at its front, absorbs 2.2. With only the radiative loss of a perfect absorber with that gap, a film's efficiency would be 5.1%.", "Spin–orbit coupling, which is left out, narrows the least direct gap by 0.09 eV, and may move the onsets by as much."]}, "run_times": {"this_property": ["HSE06 single point with band energies (16 atoms, 3×3×3 k-mesh, bands at 1 k-point): 10 s on 32 vCPUs (AMD EPYC).", "r²SCAN+rVV10 single point with independent-particle optics, 2 runs (16 atoms, 50 k-points): 23 s (1 k-point for the optics, 31 empty bands) and 4.2 min (85 empty bands, k·p interpolation between the k-points) on 4 vCPUs (AMD EPYC).", "Together these used 24 vCPU-minutes."]}}